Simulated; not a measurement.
{"formula": "CsRb2NpF8", "space_group": "I-4m2", "property": "Bader charges", "method": {"name": "r²SCAN+U (U = 1 eV on Np), with Bader's analysis of the density", "program": "our DFT code", "known_error": "In our tests on over 100 crystals, our DFT code's and VASP's mean charges of an element differed by 0.01 e in the median, and by about 0.3 e at most, in perchlorates, where our DFT code's match a calculation with all the electrons."}, "notes": ["A Bader charge is not an oxidation state: in a salt it's usually smaller, and in an alloy it also counts how the atoms share the space.", "Our own script averages the atoms' charges, and gives any maximum of the density on a bond between two like atoms of a non-metal or metalloid to those atoms.", "The values leave out spin–orbit coupling.", "The remaining notes are on the crystal's structure and ground state.", "The ground state's moments on neptunium are the spins alone, without the orbital moments that spin–orbit coupling brings. The real moments on neptunium, and their order, may be quite different, or they may vanish.", "r²SCAN+U can choose the wrong magnetic order, or give one to a crystal that really has none."], "caution": "The crystal's structure or ground state is in some doubt; see the notes after the results.", "structure": {"cell": {"a": 6.206, "c": 12.552}, "sites": [["Cs", "2a", 0, 0, 0], ["Rb", "2b", 0, 0, 0.5], ["Rb", "2c", 0, 0.5, 0.25], ["Np", "2d", 0, 0.5, 0.75], ["F", "16j", 0.202, 0.2926, 0.6497]], "relaxed_in": "r²SCAN+U (U = 1 eV on Np)", "starting_structure": "a calculated one from the Alexandria database"}, "values": {"mean_charges_e": {"Cs": 0.93, "Rb": 0.92, "Np": 3.08, "F": -0.73}, "mean_basin_volumes_Å3": {"Cs": 33.7, "Rb": 26.2, "Np": 14.2, "F": 15.7}}, "ground_state": {"method": "r²SCAN+U", "program": "our DFT code", "energy_above_hull_meV_per_atom": 6, "magnetic_order": "ferromagnetic", "kind_of_order_is_decided_in_this_method": false}, "notes_on_the_results": {"notes": ["The basins leave out 6% of the cell, where the density is under 0.001 electrons per bohr³.", "The remaining notes are on the crystal's structure and ground state.", "The magnetic order is undecided, since the lowest states are too close to rank with confidence."]}, "run_times": {"this_property": ["Our DFT code, r²SCAN+U single point with Bader charges (12 atoms, 144 k-points, spin-polarised): 43 s on 4 vCPUs (Intel Xeon)."]}}